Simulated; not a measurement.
{"formula": "Mg2Co5GeB2", "space_group": "P4/mbm", "property": "magnetic ground state among collinear orders", "method": {"name": "r²SCAN", "program": "dft", "known_error": "On metals of V to Ni other than oxides and halides in our tests, it told rightly whether a magnet has a net moment or is an antiferromagnet in 82 of 96, made strong magnets' net moments 14% too large on average, and gave moments to 13 of 22 that have no magnetic order. Its competing phases and elements may have used any of our builds. Put on one zero, their energies agreed within 0.13 meV per atom in nine of ten, but about one magnetic run in fifty ended in another state."}, "notes": ["The moments are spins alone, and a site's is that within a sphere whose radius is about 0.4 of its atom's shortest bond.", "A label such as Co1 counts that element's sites, in the structure's order.", "r²SCAN puts the magnetic metals Cr, Fe and Co too low in energy beside many of their compounds, so one that has been made can seem unstable, most of all where that element is among its competing phases.", "Plain r²SCAN's moments in the antiferromagnetic metals that we tested were about right where the measured ones are large, but 1 to 2 μB too high where those are about 2 μB or less. Plain r²SCAN also gives moments, small or large, to many metals that have no magnetic order."], "caution": "Some of these results are doubtful; see the notes after them.", "values": {"magnetic_order": "antiferromagnetic", "kind_of_order_is_decided_in_this_method": false, "net_moment_μB_per_formula_unit": 0.0, "site_moments_μB": {"Co1": [0.39, -0.39], "Co2": [0.44, -0.44]}, "list_of_orders": [{"order": "the ground state's order (spins opposed in all of the Co1–Co2 pairs at 2.53 Å and all of the Co1–Co1 pairs at 6.16 Å)", "energy_meV_per_magnetic_atom": -0.3}, {"order": "spins opposed in half of the Co1–Co1 pairs at 6.16 Å (0.3 μB on only 1/5 of the Co)", "energy_meV_per_magnetic_atom": -0.1}, {"order": "parallel spins on Co1 (0.2 μB on only 1/5 of the Co)", "energy_meV_per_magnetic_atom": 0}]}, "structure": {"cell": {"a": 8.682, "c": 2.797}, "sites": [["Mg", "4g", 0.1753, 0.6753, 0], ["Co", "2c", 0, 0.5, 0.5], ["Co", "8j", 0.0699, 0.218, 0.5], ["Ge", "2a", 0, 0, 0], ["B", "4g", 0.378, 0.878, 0]], "relaxed_in": "r²SCAN", "starting_structure": "a calculated one from the Alexandria database"}, "ground_state": {"method": "r²SCAN", "program": "dft", "energy_above_hull_meV_per_atom": 25}, "notes_on_the_results": {"notes": ["By their coarse meshes of k-points, the list's energies can be several meV off.", "The magnetic order is undecided, since the lowest states are too close to rank with confidence. The values are for one of them. Spins are opposed in all of the Co1–Co2 pairs at 2.52 Å and in none of the Co2–Co2 pairs at 2.60 Å. DFT often gives a metal weak moments that the real one lacks, so this one's may not be real.", "This is the lowest state found from nine collinear starts. The list's distances and energies, per Co, are from rougher runs with fewer k-points, on the structure relaxed from parallel spins. With the two compared states relaxed and with the full k-points, this state lies 3.7 meV per Co below the state whose large Co spins are parallel. The list leaves out the state without moments, which lies at +0.2."]}}